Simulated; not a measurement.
{"fragment": "CHCCHCHCHO", "formula": "C5H4O", "face": "Pt(111)", "about": "Part of a network of reactions for the thermal atomic layer deposition of Pt on itself. The slab was cut from the crystal at rev-vdW-DF2's lattice (a = 3.954 Å), and is 6.8 Å thick, with its lowest 50% of atoms held. In rev-vdW-DF2's tests of this slab with Cl, CO and an adatom, a finer k-mesh than the energies' moved an energy of adsorption by up to 0.02 eV (1.5%), a wider cell (where the site was the same) by 0.03 eV (1.7%), and more held layers by 0.04 eV (2.7%), where the percentages are of those energies' mean size.", "method": "Plane-wave PAW DFT. rev-vdW-DF2 made the structures and vibrations, from starts that learned potentials proposed, and r²SCAN+rVV10, optB88-vdW and RPBE are single points on those structures. optB88-vdW is close kin to rev-vdW-DF2, so their agreement shows little, and RPBE has no dispersion, so it binds large fragments too weakly. A star marks what is adsorbed. Each fragment is alone in its cell on a clean face, where a film that grows is crowded and rough. Energies are electronic, with no zero-point energy unless they say so. The slab is Pt76, with its lowest 38 atoms held, in a cell of 1.29 nm² by 22.5 Å, with a dipole correction. Its k-mesh is 2×2 shifted for structures and 3×3 shifted for energies, which are extrapolated from a Gaussian smearing of 0.2 eV. Each energy had a search for lower electronic states. rev-vdW-DF2's also tested for a magnet, and the other methods have spin only where it found one. Free molecules and solids were relaxed in rev-vdW-DF2 too, in cells and meshes of their own, and each method has one cutoff for them and the slab. Atoms count as bonded within 1.22 times the sum of their covalent radii plus 0.1 Å, and hollows of different stacking aren't told apart. Wavenumbers are with the slab held still, so by the reduced mass the stretch of a bond to one of its atoms is too low, by up to about half where that atom is much the lighter.", "search": "The learned potential PET-MAD relaxed 112 starts, which were made by docking it at random sites. It then tried 96 changes to the lowest. Another learned potential relaxed 144 more starts. DFT relaxed 5 of the proposed structures.", "known_errors": ["Against 9 binding energies of H, O and small molecules on Ru, Rh and Ir, derived from measurements, the mean absolute error was 0.33 eV (29% of the mean size) in rev-vdW-DF2, 0.49 (43%) in r²SCAN+rVV10, 0.33 (29%) in optB88-vdW and 0.29 (25%) in RPBE. In rev-vdW-DF2, all of them were too strong. RPBE's error is mostly that of NH₃ and two alkanes, which it binds too weakly or not at all. In rev-vdW-DF2, 7 differences between them of over 0.2 eV (0.61 on average) were 25% off, and 100% had the right sign. So rev-vdW-DF2 missed our pass mark (0.2 eV and 25%, with differences under 50% off and 85% right in sign). Trends between faces are barely tested. No measured case had a halogen, a precursor or a large ligand, or was on Mo or a compound.", "A random 75 early fragments were searched again, about three times as hard and from another seed. In rev-vdW-DF2 that found a state over 0.1 eV lower (3% of a mean formation energy) in 6 of them, by at most 0.8 eV. The larger ones among them had had about 50 to 65 starts on PET-MAD, where later ones have 112."], "adsorption_energy_eV": {"reaction": "CHCCHCHCHO(g) → CHCCHCHCHO*", "rev-vdW-DF2": -3.29, "r²SCAN+rVV10": -3.98, "optB88-vdW": -3.04, "RPBE": -1.43, "range": "2.55 eV, 87% of their mean size (0.94 eV without RPBE)", "signs": "agree"}, "formation_energy_eV": {"reaction": "5 CH4(g) + H2O(g) → CHCCHCHCHO* + 9 H2(g)", "rev-vdW-DF2": 5.82, "r²SCAN+rVV10": 6.16, "optB88-vdW": 5.9, "RPBE": 8.07, "range": "2.25 eV, 35% of their mean size (0.34 eV without RPBE)", "signs": "agree"}, "desorption": {"about": "Whole, by detailed balance with an ideal gas, assuming that every collision sticks with no barrier, on 15 sites a nm². It may react sooner. The adsorbate's atoms vibrate harmonically on a rigid slab, with imaginary modes and those under 50 cm⁻¹ raised to that, which understates the entropy of what is loosely bound.", "°C": [200, 300, 400], "rev-vdW-DF2_zero_point_change_on_adsorbing_eV": 0.04, "free_energy_of_adsorption_at_10_Pa_eV": {"rev-vdW-DF2": [-1.72, -1.39, -1.07], "r²SCAN+rVV10": [-2.41, -2.08, -1.76], "optB88-vdW": [-1.47, -1.14, -0.82], "RPBE": [0.14, 0.46, 0.79]}, "log10_rate_constant_per_s": {"rev-vdW-DF2": [-14.4, -8.3, -4.1], "r²SCAN+rVV10": [-21.7, -14.4, -9.3], "optB88-vdW": [-11.7, -6.1, -2.2], "RPBE": [5.4, 8.0, 9.8], "range": [27.1, 22.4, 19.1], "range_without_RPBE": [10.0, 8.3, 7.1]}}, "in_rev-vdW-DF2": {"bonded": "C to 2 Pt (×2); C to 1 Pt (×2); O to 1 Pt", "bonds_to_the_slab_Å": {"C1–Pt(s)": [2.07, 2.09], "C3–Pt(s)": [1.98, 2.43], "C4–Pt(s)": [2.14], "C6–Pt(s)": [2.17], "O10–Pt(s)": [2.16]}, "own_bonds_Å": {"C1–C3": 1.42, "C3–C4": 1.46, "C4–C6": 1.5, "C6–C8": 1.44, "C8–O10": 1.28}, "bader_charge_e": -0.3, "bader_charges_e": {"C1": -0.12, "C3": -0.14, "C4": -0.01, "C6": -0.06, "C8": 0.78, "O10": -1.04}, "work_function_eV": {"clean": 5.95, "with_it": 5.16}, "d_band_centre_of_the_bonded_atoms_when_clean_eV": -2.18, "largest_move_of_a_slab_atom_Å": 0.28, "wavenumbers_cm-1": "112 121 174 211 301 344 377 394 466 491 518 581 687 762 813 864 915 938 973 1039 1081 1190 1294 1315 1345 1411 2911 2984 3006 3026", "poses_and_their_eV_above_it_on_the_structures_mesh": [["C to 2 Pt (×2); C to 1 Pt (×2); O to 1 Pt", 0.0], ["C to 2 Pt (×2); C to 1 Pt (×3); O to 1 Pt", 0.06], ["C to 2 Pt (×2); C to 1 Pt (×2)", 0.07], ["C to 2 Pt (×2); C to 1 Pt (×2); O to 1 Pt", 0.09], ["C to 2 Pt (×2); C to 1 Pt (×2); O to 1 Pt", 0.26]], "structure_Å": "C1 0.00 0.00 1.61; H2 -0.37 0.43 2.55; C3 1.22 -0.71 1.46; C4 2.58 -0.70 1.98; H5 2.87 0.05 2.73; C6 3.19 -2.07 2.12; H7 2.54 -2.83 2.58; C8 4.60 -2.25 2.38; H9 4.90 -3.20 2.85; O10 5.51 -1.36 2.18; Pt(s) -1.46 -0.63 0.25; Pt(s) 0.66 1.19 0.05; Pt(s) 0.94 -1.96 -0.05; Pt(s) 3.25 -0.04 0.06; Pt(s) 3.57 -2.86 0.13; Pt(s) 5.89 -1.15 0.06"}, "run_times": ["a search for a fragment's poses with the learned potential PET-MAD (86 atoms): 1,119 s on 16 vCPUs (Intel Xeon).", "relaxations with a learned potential, and not DFT (86 atoms): 19 s on one shared H100.", "rev-vdW-DF2 relaxation of a slab, 6 runs (76 to 86 atoms): 85 to 271 s each on 16 vCPUs (AMD EPYC, Intel Xeon).", "rev-vdW-DF2 single point on a slab, with a search for lower electronic states, 4 runs (76 to 86 atoms): 46 to 734 s each on 16 vCPUs (AMD EPYC, Intel Xeon).", "r²SCAN+rVV10 single point on a slab, with a search for lower electronic states, 2 runs (76 to 86 atoms): 208 to 379 s each on 16 vCPUs (AMD EPYC, Intel Xeon).", "optB88-vdW single point on a slab, with a search for lower electronic states, 2 runs (76 to 86 atoms): 71 to 131 s each on 16 vCPUs (AMD EPYC).", "RPBE single point on a slab, with a search for lower electronic states, 2 runs (76 to 86 atoms): 53 to 78 s each on 16 vCPUs (AMD EPYC).", "rev-vdW-DF2 force constants of an adsorbate by finite differences in the DFT code, 2 runs (86 atoms): 843 to 1,495 s each on 16 vCPUs (Intel Xeon)."]}